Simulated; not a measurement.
{"formula": "KLi2VCl6", "space_group": "R-3", "property": "relaxed structure and formation energy", "method": {"name": "r²SCAN+U+rVV10 (U = 1 eV on V)", "program": "dft", "known_error": "On oxides and halides with a U in our tests, it missed measured formation enthalpies by 0.03 eV per atom and volumes by 2% on average. Its competing phases and elements may have used any of our builds. Put on one zero, their energies agreed within 0.13 meV per atom in nine of ten, but about one magnetic run in fifty ended in another state."}, "notes": ["A learned potential took the relaxation's first steps, and DFT finished it. No distortion of lower symmetry was looked for, except any that an order of spins or orbitals brings, so the crystal may be unstable against one.", "The hull is built from a list of measured and predicted phases of these elements, in the same method. Most of those were relaxed by a learned potential and then loosely by DFT, which in a few left the potential's cell as it was.", "The energies of the metals with a U, and of O₂, F₂ and Cl₂, each have a shift that is fitted to measured formation enthalpies.", "The formation energy is relative to bcc K, bcc Li, V's fitted energy and Cl₂'s fitted energy.", "Our list of phases has no other structure of this formula, so none was compared.", "In our tests on five chlorides and bromides, the gap in r²SCAN with a U was up to 1.5 eV too narrow.", "r²SCAN+U+rVV10 can choose the wrong magnetic order, or give one to a crystal that really has none."], "caution": "Some of these results are doubtful; see the notes after them.", "values": {"formation_energy_eV_per_atom": -1.879, "energy_above_hull_meV_per_atom": 13, "band_gap_eV": 1.51, "gap_is_direct": false, "least_direct_gap_eV": 1.62, "density_g_per_cm3": 2.16, "volume_Å3_per_atom": 24.39, "magnetic_order": "ferromagnetic", "kind_of_order_is_decided_in_this_method": false, "net_moment_μB_per_formula_unit": 2.0, "dimensions_of_bonding": 3, "is_polar": false, "nearest_neighbours_Å": {"V–Cl": 2.4, "Li–Cl": 2.48, "K–Cl": 3.11}, "neighbours": {"K": "6 Cl at 3.11 Å", "Li": "6 Cl (3 at 2.48 and 3 at 2.59 Å) [LiCl₆ octahedron, angles 83 to 96°]", "V": "6 Cl at 2.40 Å [VCl₆ octahedron]", "Cl": "1 V at 2.40 Å, 2 Li at 2.48 and 2.59 Å and 1 K at 3.11 Å"}, "shortest_distances_of_other_pairs_Å": {"Li–V": 3.6, "Li–Li": 3.61, "K–Li": 3.71}, "lowest_mixture_of_other_formulas": [{"formula": "Li5VCl8", "space_group": "Cmmm", "share_of_atoms": 0.56, "formation_energy_eV_per_atom": -1.908, "structure_is_by_analogy": true}, {"formula": "K3VCl6", "space_group": "P2_1/c", "share_of_atoms": 0.333, "formation_energy_eV_per_atom": -1.991, "structure_is_by_analogy": true}, {"formula": "VCl3", "space_group": "P-1", "share_of_atoms": 0.107, "formation_energy_eV_per_atom": -1.498, "structure_is_from": "the Materials Project"}], "energy_above_that_mixture_meV_per_atom": 13}, "structure": {"cell": {"a": 6.24, "c": 21.698}, "sites": [["K", "3a", 0, 0, 0], ["Li", "6c", 0, 0, 0.1712], ["V", "3b", 0, 0, 0.5], ["Cl", "18f", -0.0009, 0.3155, 0.5627]], "relaxed_in": "r²SCAN+U+rVV10 (U = 1 eV on V)", "before_relaxation": {"source": "a calculated one from the Alexandria database", "space_group": "R-3", "cell": {"a": 6.319, "c": 22.282}, "sites": [["K", "3a", 0, 0, 0], ["Li", "6c", 0, 0, 0.172], ["V", "3b", 0, 0, 0.5], ["Cl", "18f", 0.0019, 0.313, 0.5614]]}}, "notes_on_the_results": {"notes": ["The lowest orders that were compared lie within 1 meV per magnetic atom of each other, so in this method the crystal would order only below about 10 K, if at all, unless other pairs of spins couple more strongly.", "Through its 6 Cl, Li shares edges with 3 Li and 3 V. Through its 6 Cl, V shares edges with 6 Li. That count leaves out K.", "The relaxed crystal is itself among the listed phases, one from Alexandria.", "The magnetic order is undecided, since the lowest states are too close to rank with confidence.", "The gap depends on the order: in r²SCAN+U+rVV10 and on the same k-points, another state, with opposed spins and no net moment, has a gap that is 0.14 eV wider.", "Occupations of the d shells' natural orbitals, out of 1 for each spin, with U = 1 eV on V: V, majority 0.99 × 2, 0.29 × 2, 0.12 and minority 0.23 × 2, 0.08, 0.06 × 2.", "The electrons with a U may settle in several states, and this is the lowest that a search found in this cell.", "The band gap is indirect, from the zone-boundary point k = (0.5, 0, 0.5) to Γ. Both edges of the gap belong to the majority spin. The least direct gap within one spin lies at the zone-boundary point k = (0.5, 0, 0.5). Here k is in the reciprocal axes of the conventional cell."]}, "run_times": {"relaxation_and_ground_state": ["The learned potential PET-OMat, first guess at the structure, which DFT may not use (10 atoms): 9 s on 4 vCPUs (AMD EPYC).", "r²SCAN+U+rVV10 single point, 7 runs: from 7 s (10 atoms, 25 k-points, light settings) to 23 s (10 atoms, 25 k-points, spin-polarised, light settings) on 4 vCPUs (Intel Xeon), summing to 1.9 min.", "r²SCAN+U+rVV10 single point, 5 runs (spin-polarised): from 13 s (20 atoms, 16 k-points, light settings) to 30 s (20 atoms, 100 k-points) on 16 vCPUs (Intel Xeon), summing to 92 s.", "r²SCAN+U+rVV10 search for the lowest filling of the orbitals, 2 runs (10 atoms, 16 k-points, spin-polarised, light settings): 32 to 87 s each on 4 vCPUs (Intel Xeon).", "r²SCAN+U+rVV10 relaxation (10 atoms, 49 k-points, spin-polarised, 5 steps): 14 s on 16 vCPUs (Intel Xeon).", "r²SCAN+U+rVV10 single point with band energies, 3 runs (10 atoms, 200 k-points, spin-polarised): from 12 s (bands at 30 k-points) to 20 s (bands at 63 k-points) on 16 vCPUs, summing to 51 s.", "Together these used 58 vCPU-minutes."]}}